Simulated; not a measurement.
{"formula": "Mg2Au4Ga", "space_group": "C2/m", "property": "Mössbauer parameters", "of": {"nucleus": "197Au"}, "method": {"name": "r²SCAN", "program": "dft", "known_error": "Those of linear gold(I) were 11 to 38% too small, and those of square-planar gold(III) up to 1.9 mm/s off, most of all where the measured one is near zero."}, "notes": ["Spin–orbit coupling is left out, which can move the gradients at and beside Au. In our tests it moved some heavy elements' by next to nothing, and Bi's in Bi₂Se₃ by over half.", "The line was fitted to shifts from −1.47 to +2.45 mm/s, so one outside that range may be further off."], "structure": {"cell": {"a": 7.719, "b": 4.659, "c": 7.389, "beta": 100}, "sites": [["Mg", "4i", 0.2709, 0, 0.7164], ["Au", "4i", 0.0854, 0, 0.3547], ["Au", "4i", 0.3616, 0, 0.1222], ["Ga", "2a", 0, 0, 0]], "relaxed_in": "r²SCAN", "starting_structure": "a calculated one from the Alexandria database"}, "values": {"sites": {"Au1": {"isomer_shift_mm_per_s": null, "quadrupole_splitting_mm_per_s": -2.81, "Vzz_1e21_V_per_m2": -25.4, "asymmetry": 0.51, "Vzz_axis": "towards a neighbouring Au"}, "Au2": {"isomer_shift_mm_per_s": null, "quadrupole_splitting_mm_per_s": 1.36, "Vzz_1e21_V_per_m2": 11.6, "asymmetry": 0.8, "Vzz_axis": "at 51° to its shortest bond (to Ga)"}}}, "ground_state": {"method": "r²SCAN", "program": "dft", "energy_above_hull_meV_per_atom": 111, "magnetic_order": "none"}, "notes_on_the_results": {"notes": ["The parameters are for atoms at rest. Velocities are for the γ ray of 77.3 keV. The splitting has the sign of eQVzz, for the ground level's tabulated quadrupole moment Q of +547 mb (Stone, IAEA, INDC(NDS)-0833, 2021). A site's number counts its element's sites in the structure's order.", "At Au1 the isomer shift comes out as +4.83 mm/s.", "At Au2 the isomer shift comes out as +2.96 mm/s.", "By Löwdin's projections in the DFT code, Au1's d orbitals hold 9.77 electrons, and dxy + dx²−y² − (dxz + dyz)/2 − dz² is +0.06, with z along the axis of Vzz; Au2's d orbitals hold 9.75 electrons, and dxy + dx²−y² − (dxz + dyz)/2 − dz² is −0.04, with z along the axis of Vzz. These counts move charge from anions to cations, so they compare only between sites with like neighbours, and to about 0.03 electron. A positive imbalance makes Vzz more positive, but uneven p orbitals, which aren't counted, often outweigh it.", "The isomer shift is against a source in Pt, from the density at the nucleus by a straight line that is fitted to the measured shifts of 12 sites. It misses those by nearly a fifth of their range, so the shift isn't given as a value."]}, "run_times": {"this_property": ["r²SCAN single point with electric field gradients (7 atoms, 2,880 k-points): 45 s on 16 vCPUs (Intel Xeon).", "r²SCAN single point with electric field gradients on a coarser k-mesh as a check (7 atoms, 1,575 k-points): 2.7 min on 4 vCPUs (Intel Xeon).", "r²SCAN single point (7 atoms, 675 k-points): 49 s on 4 vCPUs (Intel Xeon).", "Together these used 26 vCPU-minutes."]}}